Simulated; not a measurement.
{"formula": "RhF4", "space_group": "Fdd2", "property": "electronic permittivity and Born charges", "method": {"name": "HSE06 perturbation theory, with the ions held, on the structure from r²SCAN, in its magnetic order", "program": "dft", "known_error": "In our tests of HSE06 on 15 magnetic insulators, beside four in which it gave no value or didn't finish, the electronic permittivity was typically 6% from the measured one, and no crystal's mean error was much over 10%, except in two compounds of Eu, whose values were 20 and 51% too high, but no tested crystal had a moment on a 4d or 5d metal."}, "notes": ["The indices and the reflectance, at normal incidence, hold well below the gap and above the vibrations, and the polarisability is by Clausius and Mossotti's relation. A single permittivity is a mean over directions, and the single index and the reflectance follow from the mean electronic permittivity. The principal indices are listed lowest first, and the birefringence is their spread.", "Tensors have x along a and y in the plane of a and b, and a Born tensor is that of the atom at its site's listed position, with a row for each direction of the field. An element's sites are numbered in the structure's order.", "The structure's stability wasn't tested in HSE06.", "The remaining notes are on the crystal's structure and ground state.", "r²SCAN can choose the wrong magnetic order, or give one to a crystal that really has none."], "caution": "Some of these results are doubtful; see the notes after them.", "structure": {"cell": {"a": 9.084, "b": 9.532, "c": 5.805}, "sites": [["Rh", "8a", 0, 0, 0], ["F", "16b", 0.1205, 0.0836, 0.2537], ["F", "16b", 0.1204, 0.0841, 0.789]], "relaxed_in": "r²SCAN", "starting_structure": "a calculated one from the Open Quantum Materials Database"}, "values": {"electronic_permittivity": 3.05, "refractive_index": 1.75, "principal_refractive_indices": [1.647, 1.786, 1.804], "birefringence": 0.157, "reflectance_below_the_gap": 0.074, "electronic_polarisability_Å3_per_formula_unit": 6.09, "electronic_permittivity_tensor": [[3.25, 0, 0], [0, 3.19, 0], [0, 0, 2.71]], "born_charges_e": [{"site": "Rh", "mean": 3.64, "tensor": [[4.08, 0, 0], [0.59, 3.86, 0], [0, 0, 2.99]]}, {"site": "F1", "mean": -1.13, "tensor": [[-1.25, -0.99, -0.59], [-1.0, -1.34, -0.59], [-0.44, -0.39, -0.8]]}, {"site": "F2", "mean": -0.69, "tensor": [[-0.79, -0.31, 0.46], [-0.4, -0.59, 0.38], [0.31, 0.21, -0.7]]}]}, "ground_state": {"method": "r²SCAN", "program": "dft", "energy_above_hull_meV_per_atom": 0, "magnetic_order": "ferromagnetic"}, "notes_on_the_results": {"notes": ["Where the gap without exact exchange is narrow or closed, as it is here, HSE06's electronic permittivity can be far off.", "The remaining notes are on the crystal's structure and ground state.", "Without a U, the gap in r²SCAN of a compound with moments on an open d shell can be several times too narrow.", "The ground state leaves out spin–orbit coupling, which is strong on Rh, and can change or remove the moments, and with them the order and any gap."]}, "run_times": {"this_property": ["HSE06 single point (10 atoms, 4×4×4 k-mesh, spin-polarised): 27 s on 16 vCPUs (AMD EPYC).", "HSE06 DFPT permittivity and Born charges with their ground state (10 atoms, 4×4×4 k-mesh, further k-points of its own for the field's response, spin-polarised): 3.0 min on 32 vCPUs (AMD EPYC).", "Together these used 1.7 vCPU-hours."]}}